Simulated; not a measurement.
{"formula": "BaLuCuFeO5", "space_group": "P4mm", "property": "effective masses", "method": {"name": "r²SCAN+U without spin–orbit coupling or phonons, as the bare bands' conductivity masses, averaged over each edge's carriers at 300 K", "program": "The DFT code and BoltzTraP2 26.3.1", "known_error": "We have no test on magnets, whose masses depend strongly on the functional and the U."}, "notes": ["A carrier's mass is the harmonic mean over directions.", "The distance to the next band is the least at one k-point, among the states within 0.1 eV of the edge.", "r²SCAN puts lutetium's filled 4f level too high, so it may form the valence top here or mix into it, where a real crystal's doesn't.", "The moments are held in their order, which a real crystal may have lost at 300 K. Another order, even of nearly the same energy, can halve or double a heavy mass.", "Values are capped at 50 mₑ. A heavier mass is only rough, and the interpolation's noise can make it far too light.", "These masses can depend strongly on the U, and with the same U two codes differed by a quarter in one of our tests. Real carriers in such a crystal may hop as small polarons, which are left out.", "The remaining notes are on the crystal's structure and ground state.", "r²SCAN binds monovalent Cu in oxides too weakly against divalent Cu and the metal, by about 0.1 eV for each Cu atom in our test against measurement. So it makes Cu₂O unstable against CuO and Cu, though the real one is stable.", "r²SCAN+U can choose the wrong magnetic order, or give one to a crystal that really has none."], "caution": "Some of these results are doubtful; see the notes after them.", "structure": {"cell": {"a": 3.834, "c": 7.784}, "sites": [["Ba", "1a", 0, 0, 0], ["Lu", "1a", 0, 0, 0.4647], ["Cu", "1b", 0.5, 0.5, 0.26], ["Fe", "1b", 0.5, 0.5, 0.7043], ["O", "1b", 0.5, 0.5, 0.9424], ["O", "2c", 0.5, 0, 0.2809], ["O", "2c", 0.5, 0, 0.6346]], "relaxed_in": "r²SCAN+U (U = 2.5 eV on Fe)", "starting_structure": "a calculated one from the Materials Project"}, "values": {"electron_mass_mₑ": 1.0, "electron_masses_by_direction_mₑ": {"in the ab plane": 0.67, "along c": "over 50"}, "electron_density_of_states_mass_mₑ": 2.3, "effective_density_of_conduction_states_at_300_K_per_cm3": 8.9e+19, "distance_to_the_next_conduction_band_of_its_spin_eV": 1.67, "hole_mass_mₑ": 0.57, "hole_masses_by_direction_mₑ": {"in the ab plane": 0.38, "along c": "over 50"}, "hole_density_of_states_mass_mₑ": 2.6, "effective_density_of_valence_states_at_300_K_per_cm3": 1e+20, "distance_to_the_next_valence_band_of_its_spin_eV": 0.82}, "ground_state": {"method": "r²SCAN+U", "program": "dft", "energy_above_hull_meV_per_atom": 2, "magnetic_order": "antiferromagnetic"}, "notes_on_the_results": {"notes": ["Electrons: 0.67 mₑ in the ab plane and 1200 along c, with a harmonic mean of 1.00. Their density-of-states mass, with all bands and valleys, is 2.32 mₑ. At the edge's own wavevector, the next band of its spin lies 1.79 eV higher. Among the states within 0.1 eV of the edge, that vertical distance falls to about 1.67 eV.", "Holes: 0.38 mₑ in the ab plane and 2000 along c, with a harmonic mean of 0.57. Their density-of-states mass, with all bands and valleys, is 2.59 mₑ. At the edge's own wavevector, the next band of its spin lies 0.93 eV lower. Among the states within 0.1 eV of the edge, that vertical distance falls to about 0.82 eV.", "The gap of these bands, 0.46 eV, is well under HSE06's, 2.74, but HSE06 can overstate the gaps of such compounds, so either may be the nearer.", "The real crystal may be a metal, without these band edges.", "The magnetic cell is twice as large as the crystal's primitive cell. That folds the bands, so the next band can be the same one, brought from another wavevector.", "The remaining notes are on the crystal's structure and ground state.", "The crystal has moments on Cu, which has no U, and in our tests on such compounds the gap in r²SCAN+U was typically a third of HSE06's."]}, "run_times": {"this_property": ["r²SCAN+U single point with band energies, 7 runs (18 atoms, 200 k-points, spin-polarised): from 16 s (bands at 1 k-point) to 73 s (bands at 320 k-points) on 16 vCPUs (AMD EPYC), summing to 5.4 min.", "BoltzTraP2, band interpolation and Boltzmann transport (18 atoms, 4 bands, 660 irreducible k-points): 12 s on 4 vCPUs (AMD EPYC).", "Together these used 88 vCPU-minutes."]}}